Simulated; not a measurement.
{"formula": "Cu2ZnSnSe2S2", "space_group": "Fmm2", "property": "surface energy and band edges", "of": {"face": "(1 0 0)", "terminations": ["ZnSnSe2, with Cu2S2 at 1.95 Å beneath it as cut", "Cu2S2, with ZnSnSe2 at 1.95 Å beneath it as cut"]}, "method": {"name": "r²SCAN on a slab, with HSE06 for the band edges that are marked so", "program": "dft", "known_error": "In our tests on ten faces, ionisation energies were on average 0.4 eV off in HSE06 and 0.8 in r²SCAN, and up to 1.1 and 1.7 too low (MgO), and seven faces' affinities 0.3 and 0.4 eV off on average, and up to 0.9 and 1.2; the surface energy is untested."}, "notes": ["The band edges given are the crystal's own.", "The surface stress is rough: in our test on one face of a metal, it went from 0.8 to 1.9 N/m with the mesh and the thickness.", "The cut breaks 4.6 Cu–Se (2.43 Å), 2.3 Sn–S (2.47 Å) and 2.3 Zn–S (2.36 Å) bonds per nm², for the two new faces together.", "The slab's two sides differ, so its energy and stress are their means, and any pair of numbers is in the order of the terminations.", "The slab is bare and stoichiometric. A learned potential (PET-OMat) chose its cut and starting positions, from which r²SCAN relaxed it, with its middle held. A reconstruction may have been missed.", "The values leave out spin–orbit coupling.", "The remaining notes are on the crystal's structure and ground state.", "r²SCAN puts Cu's and Ag's filled d levels too high, so such a compound's gap is typically 0.6 to 1.1 eV too narrow, and can close."], "caution": "Some of these results are doubtful; see the notes after them.", "structure": {"cell": {"a": 7.794, "b": 7.877, "c": 11.151}, "sites": [["Cu", "8b", 0.25, 0.25, 0], ["Zn", "4a", 0, 0, 0.2283], ["Sn", "4a", 0, 0, 0.7349], ["Se", "8c", 0, 0.2388, 0.3705], ["S", "8d", 0.2447, 0, 0.1036]], "relaxed_in": "r²SCAN", "starting_structure": "a calculated one from the Materials Project", "slab": {"atoms": 40, "thickness_A": 19.5, "surface_cell": {"a": 6.83, "b": 6.83, "gamma": 109.5}}}, "values": {"mean_surface_energy_J_per_m2": 0.48, "ionisation_energy_eV": [5.35, 5.55], "electron_affinity_eV": [5.21, 5.41], "ionisation_energy_hse06_eV": [5.68, 6.03], "electron_affinity_hse06_eV": [4.85, 5.19], "work_function_eV": [5.41, 5.61], "mean_tensile_surface_stress_averaged_over_directions_N_per_m": 0.4, "outer_atoms_move_out_from_slab_middle_A": [{"Zn": -0.49, "Se": 0.12, "Sn": 0.27}, {"S": 0.01, "Cu": -0.44}]}, "ground_state": {"method": "r²SCAN", "program": "dft", "energy_above_hull_meV_per_atom": 21, "magnetic_order": "none"}, "notes_on_the_results": {"notes": ["The slab has no gap, because its faces have states of their own or charge passes between them. Moments or a larger reconstruction could open a gap and lower the energy.", "HSE06 was run on a mesh that is coarse for a slab with no gap, so its band edges are less sure."]}, "run_times": {"this_property": ["The learned potential PET-OMat, first guess at the structure, which DFT may not use (8 atoms): 12 s on 4 vCPUs (AMD EPYC).", "The learned potential PET-OMat, screening and relaxations of candidate slabs, 4 runs (at most 128 atoms): from 25 s (1 face) to 2.1 min (13 faces) on 16 vCPUs (Intel Xeon), summing to 4.2 min.", "r²SCAN single point, 20 runs: from 18 s (16 atoms, 110 k-points) to 14 min (96 atoms, 32 k-points, cell with vacuum) on 16 vCPUs, summing to 36 min.", "r²SCAN single point, 6 runs: from 21 s (8 atoms, 252 k-points) to 51 s (24 atoms, 9 k-points, cell with vacuum) on 4 vCPUs (AMD EPYC), summing to 3.9 min.", "r²SCAN relaxation in a fixed cell, 6 runs (cell with vacuum): from 31 s (24 atoms, 16 k-points, 5 steps) to 97 s (40 atoms, 36 k-points, 5 steps) on 16 vCPUs (AMD EPYC), summing to 5.9 min.", "HSE06 single point with band energies, 2 runs (8 atoms, 5×5×5 k-mesh): 48 s (bands at 3 k-points) and 54 s (bands at 4 k-points) on 16 vCPUs (AMD EPYC).", "HSE06 single point, 3 runs: from 34 s (8 atoms, 5×5×5 k-mesh) to 10 min (24 atoms, 9 k-points, cell with vacuum) on 16 vCPUs (AMD EPYC), summing to 20 min.", "r²SCAN single point with band energies, 2 runs (8 atoms, bands at 1 k-point): 12 s (128 k-points) and 21 s (5×5×5 k-mesh) on 4 vCPUs (AMD EPYC).", "Together these used 18 vCPU-hours.", "These runs were for 5 cuts of its faces together."]}}